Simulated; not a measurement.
{"formula": "Dy", "space_group": "P6_3/mmc", "property": "sound speeds, the Debye temperature, and rough estimates of the thermal conductivity", "method": {"name": "Christoffel's equation for sound, starting from the crystal as relaxed in LAK", "program": "VASP 6.6.1", "run_in": "LAK", "by_quantity": ["Debye temperature, longitudinal speed of sound, transverse speed of sound: LAK, from the elastic constants"], "in_general": "The elastic constants, from strained cells in the ground state's own method, give the speeds and the Debye temperature. Cahill's model gives the conductivity of a glass, and Slack's formula a rough one for the crystal, with no scattering calculated and the anharmonicity guessed from Poisson's ratio. In our test on 51 measured crystals, with r²SCAN's elastic constants, Slack's was typically off by a factor of 2.6, either way. The ground state's own program gives the stresses. Our own scripts fit the elastic constants to them, and apply the published formulas.", "caveats": ["Our PAW files hold the 4f electrons of Dy in the core, as those of a trivalent ion, so its 4f moments and levels are left out unless a method treats that shell by name."]}, "values": {"longitudinal_sound_speed_of_a_polycrystal_in_km/s": 3.25, "shear_sound_speed_of_a_polycrystal_in_km/s": 1.96, "Debye_mean_of_the_sound_speeds_in_km/s": 2.16, "highest_sound_speed_in_any_direction_in_km/s": 3.32, "lowest_sound_speed_in_any_direction_in_km/s": 1.91, "acoustic_impedance_of_a_polycrystal_in_MRayl": 25.7, "Debye_temperature_from_the_elastic_constants_in_K": 198, "least_lattice_thermal_conductivity_at_300_K_by_Cahill's_model_in_W/(m_K)": 0.37, "lattice_thermal_conductivity_at_300_K_by_Slack's_formula_in_W/(m_K)": null}, "structure": {"cell": {"a": 3.654, "c": 5.906}, "sites": [["Dy", "2c", "1/3", "2/3", 0.25]], "relaxed_in": "LAK", "starting_structure": "a measured one from the Crystallography Open Database"}, "notes_on_the_results": {"notes": ["Sound, from the elastic constants by VASP's LAK: in a polycrystal 3.25 km/s lengthwise and 1.96 in shear, from a bulk modulus of 43.4 GPa, a shear modulus of 30.2 GPa and a density of 7.90 g/cm³. Its acoustic impedance is 25.7 MRayl.", "The three waves' speeds in km/s are 3.32, 1.91 and 1.91 along a. Over all directions they range from 1.91 to 3.32.", "Debye temperature: 198 K, from a mean speed of 2.16 km/s, which is over the single crystal's directions and weights the slowest waves most.", "Cahill's model gives 0.37 W/(m K) at 300 K for the conductivity that its lattice would have as a glass, which is roughly the least that it could have.", "In LAK it is a metal, whose electrons carry and scatter heat, so Slack's estimate is left out."]}, "run_times": {"this_calculation": ["The learned potential PET-OMat, finite-difference Hessian to precondition DFT's relaxation, 5 runs (2 atoms): 1 to 12 s each on 4 vCPUs (AMD EPYC), summing to 25 s.", "VASP, LAK relaxation in a fixed cell for the elastic constants, 3 runs (2 atoms, 6,776 k-points, spin-polarised, 1 step): 2.3 to 3.5 min each on 16 vCPUs, summing to 8.6 min.", "VASP, LAK relaxation in a fixed cell for the elastic constants, 2 runs (2 atoms, 6,776 k-points, spin-polarised, 3 steps): 21 to 28 min each on 32 vCPUs (AMD EPYC).", "Together these used 29 vCPU-hours."]}}